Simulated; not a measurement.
{"fragment": "Al(C2H5)F2", "formula": "AlC2H5F2", "face": "NiAl(100)", "about": "Part of a network of reactions for the thermal atomic layer deposition of NiAl on itself. The slab was cut from the crystal at rev-vdW-DF2's lattice (a = 2.881 Å), and is 8.6 Å thick, with its lowest 57% of atoms held and Al outermost. In rev-vdW-DF2 its surface energy is 26% above that of the lowest face that was tried, (110), at chemical potentials midway between those of the film's equilibria with its two neighbouring solids. In rev-vdW-DF2's tests of this slab with Cl, CO and an adatom, a finer k-mesh than the energies' moved an energy of adsorption by up to 0.02 eV (1.4%), a wider cell (where the site was the same) by 0.007 eV (0.4%), and more held layers by 0.03 eV (1.9%), where the percentages are of those energies' mean size.", "method": "Plane-wave PAW DFT. rev-vdW-DF2 made the structures and vibrations, from starts that learned potentials proposed, and r²SCAN+rVV10, optB88-vdW and RPBE are single points on those structures. optB88-vdW is close kin to rev-vdW-DF2, so their agreement shows little, and RPBE has no dispersion, so it binds large fragments too weakly. A star marks what is adsorbed. Each fragment is alone in its cell on a clean face, where a film that grows is crowded and rough. Energies are electronic, with no zero-point energy unless they say so. The slab is Al48Ni36, with its lowest 48 atoms held, in a cell of 1.00 nm² by 27.5 Å, with a dipole correction. Its k-mesh is 2×2 shifted for structures and 3×3 shifted for energies, which are extrapolated from a Gaussian smearing of 0.2 eV. Each energy had a search for lower electronic states. rev-vdW-DF2's also tested for a magnet, and the other methods have spin only where it found one. Free molecules and solids were relaxed in rev-vdW-DF2 too, in cells and meshes of their own, and each method has one cutoff for them and the slab. Atoms count as bonded within 1.22 times the sum of their covalent radii plus 0.1 Å, and hollows of different stacking aren't told apart. Wavenumbers are with the slab held still, so by the reduced mass the stretch of a bond to one of its atoms is too low, by up to about half where that atom is much the lighter.", "search": "The learned potential PET-MAD relaxed 112 starts, which were made by docking it at random sites. It then tried 96 changes to the lowest. Another learned potential relaxed 144 more starts. DFT relaxed 5 of the proposed structures.", "known_errors": ["Against 9 binding energies of H, O and small molecules on Ru, Rh and Ir, derived from measurements, the mean absolute error was 0.33 eV (29% of the mean size) in rev-vdW-DF2, 0.49 (43%) in r²SCAN+rVV10, 0.33 (29%) in optB88-vdW and 0.29 (25%) in RPBE. In rev-vdW-DF2, all of them were too strong. RPBE's error is mostly that of NH₃ and two alkanes, which it binds too weakly or not at all. In rev-vdW-DF2, 7 differences between them of over 0.2 eV (0.61 on average) were 25% off, and 100% had the right sign. So rev-vdW-DF2 missed our pass mark (0.2 eV and 25%, with differences under 50% off and 85% right in sign). Trends between faces are barely tested. No measured case had a halogen, a precursor or a large ligand, or was on Mo or a compound.", "In all 26 whole reactions that were checked against tabulated enthalpies (of metal halides, carbonyls and RuO₄), all four methods put the way from the gaseous precursor to the film too far uphill, by a mean 1.6 to 1.9 eV a molecule (47% to 57% of the mean size). Their spread doesn't show this error, and how it's shared among the steps is unknown.", "A random 75 early fragments were searched again, about three times as hard and from another seed. In rev-vdW-DF2 that found a state over 0.1 eV lower (3% of a mean formation energy) in 6 of them, by at most 0.8 eV. The larger ones among them had had about 50 to 65 starts on PET-MAD, where later ones have 112."], "first_starts_that_became_something_else_on_PET-MAD": {"AlF2* + C2H5*": 3, "Al(C2H5)F* + F*": 1}, "adsorption_energy_eV": {"reaction": "Al(C2H5)F2(g) → Al(C2H5)F2*", "rev-vdW-DF2": -2.56, "r²SCAN+rVV10": -2.94, "optB88-vdW": -2.65, "RPBE": -1.83, "range": "1.11 eV, 44% of their mean size (0.38 eV without RPBE)", "signs": "agree"}, "formation_energy_eV": {"reaction": "Al(solid) + 2 CH4(g) + 2 HF(g) → Al(C2H5)F2* + 2.5 H2(g)", "rev-vdW-DF2": -3.81, "r²SCAN+rVV10": -4.06, "optB88-vdW": -4.2, "RPBE": -2.77, "range": "1.43 eV, 39% of their mean size (0.39 eV without RPBE)", "signs": "agree"}, "desorption": {"about": "Whole, by detailed balance with an ideal gas, assuming that every collision sticks with no barrier, on 15 sites a nm². It may react sooner. The adsorbate's atoms vibrate harmonically on a rigid slab, with imaginary modes and those under 50 cm⁻¹ raised to that, which understates the entropy of what is loosely bound.", "°C": [200, 300, 400], "rev-vdW-DF2_zero_point_change_on_adsorbing_eV": 0.01, "free_energy_of_adsorption_at_10_Pa_eV": {"rev-vdW-DF2": [-1.19, -0.92, -0.65], "r²SCAN+rVV10": [-1.57, -1.3, -1.02], "optB88-vdW": [-1.28, -1.0, -0.73], "RPBE": [-0.46, -0.19, 0.08]}, "log10_rate_constant_per_s": {"rev-vdW-DF2": [-8.8, -4.2, -1.0], "r²SCAN+rVV10": [-12.8, -7.5, -3.8], "optB88-vdW": [-9.7, -4.9, -1.6], "RPBE": [-1.0, 2.2, 4.5], "range": [11.8, 9.7, 8.3], "range_without_RPBE": [4.0, 3.3, 2.8]}}, "in_rev-vdW-DF2": {"bonded": "Al to 4 Al; F to 1 Al (×2)", "bonds_to_the_slab_Å": {"Al1–Al(s)": [2.83, 2.83, 3.1, 3.1], "F9–Al(s)": [1.83], "F10–Al(s)": [1.83]}, "own_bonds_Å": {"Al1–C2": 1.96, "C2–C5": 1.54, "Al1–F9": 1.89, "Al1–F10": 1.89}, "bader_charge_e": -1.04, "bader_charges_e": {"Al1": 1.56, "C2": -0.66, "C5": 0.04, "F9": -0.96, "F10": -0.96}, "work_function_eV": {"clean": 4.22, "with_it": 4.26}, "largest_move_of_a_slab_atom_Å": 0.13, "wavenumbers_cm-1": "43 57 69 95 123 137 144 220 253 279 375 377 393 432 598 606 904 934 981 1174 1212 1367 1397 1450 1457 2918 2927 2954 2982 2997", "poses_and_their_eV_above_it_on_the_structures_mesh": [["Al to 4 Al; F to 1 Al (×2)", 0.0], ["Al to 3 Al; F to 1 Al (×2)", 0.04]], "structure_Å": "Al1 0.00 0.00 2.14; C2 -0.15 -0.23 4.09; H3 0.21 -1.25 4.34; H4 -1.22 -0.23 4.35; C5 0.61 0.83 4.89; H6 0.51 0.67 5.98; H7 0.24 1.85 4.67; H8 1.69 0.82 4.66; F9 -0.30 1.83 1.80; F10 1.81 0.42 1.79; Al(s) 2.17 0.57 0.01; Al(s) -1.85 -0.31 0.03; Al(s) 0.43 -1.83 0.03; Al(s) -0.30 2.22 0.01"}, "run_times": ["a search for a fragment's poses with the learned potential PET-MAD (94 atoms): 869 s on 16 vCPUs (Intel Xeon).", "relaxations with a learned potential, and not DFT (94 atoms): 19 s on one shared H100.", "rev-vdW-DF2 relaxation of a slab, 6 runs (84 to 94 atoms): 53 to 809 s each on 16 vCPUs (AMD EPYC, Intel Xeon).", "rev-vdW-DF2 single point on a slab, with a search for lower electronic states, 4 runs (84 to 94 atoms): 37 to 525 s each on 16 vCPUs (AMD EPYC, Intel Xeon).", "r²SCAN+rVV10 single point on a slab, with a search for lower electronic states, 2 runs (84 to 94 atoms): 130 to 215 s each on 16 vCPUs (AMD EPYC, Intel Xeon).", "optB88-vdW single point on a slab, with a search for lower electronic states, 2 runs (84 to 94 atoms): 67 to 73 s each on 16 vCPUs (AMD EPYC, Intel Xeon).", "RPBE single point on a slab, with a search for lower electronic states, 2 runs (84 to 94 atoms): 44 to 57 s each on 16 vCPUs (AMD EPYC, Intel Xeon).", "rev-vdW-DF2 force constants of an adsorbate by finite differences in the DFT code, 2 runs (94 atoms): 520 to 538 s each on 16 vCPUs (AMD EPYC, Intel Xeon)."]}